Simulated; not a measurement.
{"formula": "La2Te4O11", "space_group": "C2/c", "property": "relaxed structure and formation energy", "method": {"name": "r²SCAN", "program": "our DFT code", "known_error": "On oxides and halides in our tests, it missed measured formation enthalpies by 0.07 eV per atom and volumes by 1% on average. Its competing phases and elements may have used any of our builds. Put on one zero, their energies agreed within 0.13 meV per atom in nine of ten, but about one magnetic run in fifty ended in another state."}, "notes": ["A learned potential took the relaxation's first steps, and DFT finished it. No distortion of lower symmetry was looked for, except any that an order of spins or orbitals brings, so the crystal may be unstable against one.", "The values with spin–orbit coupling rest on a further run, with no atom moved. All the others leave it out. In our tests on six compounds, our DFT code and VASP differed by 0.01 eV per atom on average in the coupling's effect on the formation energy.", "The hull is built from a list of measured and predicted phases of these elements, in the same method. Most of those were relaxed by a learned potential and then loosely by DFT, which in a few left the potential's cell as it was.", "A label such as Te1 counts that element's sites, in the structure's order.", "The formation energy is relative to double hcp La, trigonal Te and O₂ molecules.", "Our list of phases has no other structure of this formula, so none was compared.", "The gap in r²SCAN is typically 20 to 30% too narrow, by our tests."], "structure": {"cell": {"a": 12.864, "b": 5.318, "c": 16.556, "beta": 105.32}, "sites": [["La", "8f", 0.1184, 0.2453, 0.038], ["Te", "8f", 0.1177, 0.2278, 0.7019], ["Te", "8f", 0.1324, 0.2203, 0.3723], ["O", "4e", 0, 0.651, 0.25], ["O", "8f", 0.0261, 0.0968, 0.6026], ["O", "8f", 0.075, 0.3754, 0.4527], ["O", "8f", 0.1443, 0.4508, 0.1717], ["O", "8f", 0.2066, 0.0389, 0.9411], ["O", "8f", 0.2513, 0.4281, 0.3722]], "relaxed_in": "r²SCAN", "before_relaxation": {"source": "a measured one from the Crystallography Open Database", "space_group": "C2/c", "cell": {"a": 12.841, "b": 5.283, "c": 16.453, "beta": 105.98}, "sites": [["La", "8f", 0.1192, 0.2438, 0.0382], ["Te", "8f", 0.1189, 0.2324, 0.7039], ["Te", "8f", 0.1303, 0.223, 0.3713], ["O", "4e", 0, 0.6458, 0.25], ["O", "8f", 0.0278, 0.1001, 0.6031], ["O", "8f", 0.0734, 0.3733, 0.4524], ["O", "8f", 0.1468, 0.4469, 0.1741], ["O", "8f", 0.206, 0.0386, 0.9401], ["O", "8f", 0.2482, 0.433, 0.3704]]}}, "values": {"formation_energy_eV_per_atom": -1.98, "energy_above_hull_meV_per_atom": 0, "cohesive_energy_eV_per_atom": 4.81, "band_gap_eV": 3.87, "gap_is_direct": false, "least_direct_gap_eV": 4.05, "density_g_per_cm3": 5.86, "volume_Å3_per_atom": 16.06, "magnetic_order": "none", "formation_energy_with_spin_orbit_eV_per_atom": -1.967, "band_gap_with_spin_orbit_eV": 3.84, "least_direct_gap_with_spin_orbit_eV": 4.02, "dimensions_of_bonding": 3, "is_polar": false, "nearest_neighbours_Å": {"Te–O": 1.84, "La–O": 2.41}, "neighbours": {"La": "8 O at 2.41 to 2.69 Å [1 more O at 3.58 Å]", "Te1": "4 O (3 at 1.84 to 2.00 and 1 at 2.47 Å) [TeO₃ trigonal pyramid]", "Te2": "3 O (2 at 1.88 and 1 at 1.89 Å) [TeO₃ trigonal pyramid]", "O1": "2 Te at 2.00 Å (142° apart)", "O2, O3 and O5": "1 Te at 1.88 Å and 2 La at 2.44 to 2.69 Å", "O4": "1 Te at 1.84 Å and 1 La at 2.41 Å", "O6": "2 Te at 1.89 and 2.47 Å and 1 La at 2.56 Å"}, "shortest_distances_of_other_pairs_Å": {"La–La": 3.91}, "lowest_mixture_of_other_formulas": [{"formula": "La2Te5O13", "space_group": "P-1", "share_of_atoms": 0.84, "formation_energy_eV_per_atom": -1.836, "structure_is_by_analogy": true}, {"formula": "La2TeO6", "space_group": "P2_12_12_1", "share_of_atoms": 0.151, "formation_energy_eV_per_atom": -2.741, "structure_is_from": "the Materials Project"}, {"formula": "Te", "share_of_atoms": 0.008}], "energy_above_that_mixture_meV_per_atom": -22}, "measured": ["Measured at an unlisted temperature: a = 12.841 Å, b = 5.283 Å, c = 16.453 Å and β = 105.98° (Zeitschrift für Naturforschung B 59, 881, 2004; COD 7222540). The relaxed volume is 1.8% larger. In the measured cell, the relaxed fractional coordinates put every atom within 0.05 Å of its measured place.", "Measured: formation enthalpy -3116.5 kJ/mol, or -1.9 eV/atom (298.15 K, solution calorimetry).", "Measured: formation enthalpy -3116.5 kJ/mol (298.15 K, solution calorimetry).", "Measured: volume 15.78 Å³/atom (diffraction)."], "notes_on_the_results": {"notes": ["Through its 8 O, La shares edges with 3 La and 1 Te, and corners with 7 Te. Through its 4 O, Te1 shares an edge with 1 La, and corners with 2 La and 2 Te (Te–O–Te 118 to 142°). Through its 3 O, Te2 shares corners with 5 La and 1 Te (Te–O–Te 118°).", "The relaxed crystal is itself among the listed phases, one from the Materials Project, and the Materials Project or the COD lists a sample in its space group.", "No moments survive from a start with parallel spins.", "The band gap is indirect, from Γ to a point near k = (1, 0.4, 0). The least direct gap lies at a point near k = (1, 0.34, 0). Here k is in the reciprocal axes of the conventional cell."]}, "run_times": {"relaxation_and_ground_state": ["The learned potential PET-MAD, first guess at the structure, which DFT may not use (34 atoms): 12 s on 4 vCPUs (Intel Xeon).", "Our DFT code, r²SCAN single point, 2 runs (34 atoms): 11 s (25 k-points, spin-polarised) and 20 s (80 k-points) on 16 vCPUs (AMD EPYC).", "Our DFT code, r²SCAN single point (34 atoms, 15 k-points): 14 s on 4 vCPUs (AMD EPYC).", "Our DFT code, r²SCAN relaxation (34 atoms, 25 k-points, 10 steps): 20 s on 16 vCPUs (AMD EPYC).", "Our DFT code, r²SCAN single point with band energies, 3 runs (34 atoms, 25 k-points): from 13 s (bands at 15 k-points) to 18 s (bands at 47 k-points) on 16 vCPUs (AMD EPYC), summing to 47 s.", "Our DFT code, r²SCAN+SOC single point with band energies (34 atoms, 15 k-points, bands at 13 k-points): 33 s on 16 vCPUs (AMD EPYC).", "Together these used 37 vCPU-minutes."]}}